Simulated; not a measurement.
{"formula": "Ag3BiCd2O6", "space_group": "C2/m", "property": "Raman spectrum", "method": {"name": "harmonic modes at Γ, from force constants by perturbation theory in r²SCAN", "program": "The DFT code, with our own scripts for the modes and their symmetries", "known_error": "In our tests on 8 metals, half of 23 measured Raman lines were met within 2.1%, but three were 13 to 15% off."}, "notes": ["Only a few kinds of bond are examined in naming a mode's motion, so it may also stretch others.", "The lines' areas aren't calculated.", "The k-points can move a metal's low modes far: in our tests a denser mesh raised one by half in one metal, and made a large imaginary one real in another.", "The vibrations are calculated without spin–orbit coupling, which can shift them with such heavy atoms.", "The remaining notes are on the crystal's structure and ground state.", "r²SCAN puts Cu's and Ag's filled d levels too high, so such a compound's gap is typically 0.8 to 1.5 eV too narrow, and can close."], "caution": "Some of these results are doubtful; see the notes after them.", "structure": {"cell": {"a": 5.834, "b": 10.142, "c": 6.689, "beta": 107.87}, "sites": [["Ag", "2a", 0, 0, 0], ["Ag", "4g", 0, 0.3494, 0], ["Bi", "2d", 0, 0.5, 0.5], ["Cd", "4h", 0, 0.1669, 0.5], ["O", "4i", 0.1289, 0, 0.3252], ["O", "8j", 0.0926, 0.3454, 0.325]], "relaxed_in": "r²SCAN", "starting_structure": "a guess, made by putting other elements into another crystal's structure, and relaxing or resizing it with learned potentials"}, "values": {"lines_allowed_by_symmetry": 15, "strongest_line_cm-1": null, "strongest_line_percent_of_area": null, "strongest_line_efficiency_1e-9_per_cm_per_sr": null, "total_efficiency_1e-9_per_cm_per_sr": null, "lines": [{"frequency_cm-1": 37, "symmetry": "Bg", "kinetic_energy_and_motion": "Ag 77%, Cd 21%"}, {"frequency_cm-1": 72, "symmetry": "Bg", "kinetic_energy_and_motion": "Cd 74%, Ag 23%"}, {"frequency_cm-1": 77, "symmetry": "Ag", "kinetic_energy_and_motion": "Ag 100%"}, {"frequency_cm-1": 114, "symmetry": "Bg", "kinetic_energy_and_motion": "Ag 61%, Cd 25%"}, {"frequency_cm-1": 162, "symmetry": "Ag", "kinetic_energy_and_motion": "Cd 98%"}, {"frequency_cm-1": 176, "symmetry": "Bg", "kinetic_energy_and_motion": "Cd 73%, Ag 20%"}, {"frequency_cm-1": 266, "symmetry": "Ag", "kinetic_energy_and_motion": "O 100%"}, {"frequency_cm-1": 279, "symmetry": "Bg", "kinetic_energy_and_motion": "O 93%"}, {"frequency_cm-1": 296, "symmetry": "Bg", "kinetic_energy_and_motion": "O 91%"}, {"frequency_cm-1": 414, "symmetry": "Ag", "kinetic_energy_and_motion": "O 99%"}, {"frequency_cm-1": 415, "symmetry": "Bg", "kinetic_energy_and_motion": "O 98%"}, {"frequency_cm-1": 469, "symmetry": "Ag", "kinetic_energy_and_motion": "O 100%"}, {"frequency_cm-1": 496, "symmetry": "Ag", "kinetic_energy_and_motion": "O 99%; stretches Ag–O and Bi–O"}, {"frequency_cm-1": 533, "symmetry": "Bg", "kinetic_energy_and_motion": "O 91%; stretches Ag–O"}, {"frequency_cm-1": 578, "symmetry": "Ag", "kinetic_energy_and_motion": "O 100%; stretches Ag–O and Bi–O"}], "optical_modes_by_where_symmetry_allows_them": {"Raman": "7Ag + 8Bg", "infrared": "7Au + 11Bu"}}, "ground_state": {"method": "r²SCAN", "program": "dft", "energy_above_hull_meV_per_atom": 0, "magnetic_order": "none"}, "notes_on_the_results": {"notes": ["In r²SCAN the crystal has no gap, so any laser would be in resonance.", "A separate calculation of its harmonic spectrum, by frozen waves, found no imaginary mode at its own wavevectors."]}, "run_times": {"this_property": ["r²SCAN DFPT Γ-point phonons with their ground state (12 atoms, 567 k-points): 56 min on 16 vCPUs (AMD EPYC)."]}}